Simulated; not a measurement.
{"formula": "TaNi2Pt6", "space_group": "C2/m", "property": "magnetic moments under pressure", "method": {"name": "r²SCAN, from cells of slightly less and more volume with the shape and atoms relaxed, at 0 K", "program": "dft", "known_error": "In our tests of r²SCAN on three strongly magnetic metals, the net moment's fall with pressure was within 12% of the measured one in two of them, but three times too small in YFe₂, and in 29 crystals whose d ln m/d ln V was 1 or more, another meta-GGA found no magnetic order in half, and typically differed by a factor of two in the rest."}, "notes": ["The values leave out spin–orbit coupling."], "caution": "The crystal's structure or ground state is in some doubt; see the notes after the results.", "structure": {"cell": {"a": 8.641, "b": 3.865, "c": 8.202, "beta": 108.26}, "sites": [["Ta", "2a", 0, 0, 0], ["Ni", "4i", 0.3365, 0, 0.7792], ["Pt", "4i", 0.0002, 0, 0.3229], ["Pt", "4i", 0.3332, 0, 0.4462], ["Pt", "4i", 0.335, 0, 0.1081]], "relaxed_in": "r²SCAN", "starting_structure": "a calculated one from the Alexandria database"}, "values": {"log_moment_slope_with_log_volume": null, "hydrostatic_bulk_modulus_GPa": 254}, "ground_state": {"method": "r²SCAN", "program": "dft", "energy_above_hull_meV_per_atom": 50, "magnetic_order": "antiferromagnetic", "kind_of_order_is_decided_in_this_method": false}, "notes_on_the_results": {"notes": ["With 2% less and more volume (steps of 0.02 in ln V), and the shape and atoms relaxed, in the same magnetic order, the pressure changes by +5.38 and −4.80 GPa, which is a bulk modulus of 254 GPa. Each 1% of volume changes a by 0.30%, b by 0.37% and c by 0.31%, and the angles too.", "The moments are lost when squeezed, so no slope is given. From the squeezed cell to the stretched one, the integral of the spin density's size is 0.000, 0.076 and 0.113 μB per atom.", "The remaining notes are on the crystal's structure and ground state.", "The magnetic order is undecided, since the lowest states are too close to rank with confidence. DFT often gives a metal weak moments that the real one lacks, so this one's may not be real.", "The moments vanish in a run with spin–orbit coupling, so the magnetic order that is given may exist only without it."]}, "run_times": {"this_property": ["r²SCAN relaxation in a fixed cell, 11 runs (9 atoms, 675 k-points, spin-polarised): from 27 s (1 step) to 6.3 min (3 steps) on 16 vCPUs, summing to 28 min."]}}